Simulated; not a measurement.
{"formula": "LiNiInF6", "space_group": "P4_2nm", "property": "altermagnetism and spin splitting", "method": {"name": "r²SCAN+U (U = 2.4 eV on Ni)", "program": "dft", "known_error": "Its classing of a given order agreed with a second analysis for all 137 antiferromagnets in our tests, so it is as sure as the calculated order and structure."}, "notes": ["These values belong to the calculated collinear order, which may well not be the real one, and another order would have others.", "In the calculated order, spins are opposed in half of the Ni–Ni pairs at 4.75 Å and in half at 5.77 Å. The real crystal's pattern can be another.", "The remaining notes are on the crystal's structure and ground state.", "In our tests on five chlorides and bromides, the gap in r²SCAN with a U was up to 1.5 eV too narrow. We have tested no fluoride, whose gap may be several eV too narrow.", "r²SCAN+U can choose the wrong magnetic order, or give one to a crystal that really has none."], "structure": {"cell": {"a": 4.749, "c": 9.387}, "sites": [["Li", "2a", 0, 0, 0], ["Ni", "2a", 0, 0, 0.3312], ["In", "2a", 0, 0, 0.6658], ["F", "4c", 0.1908, 0.1908, 0.1667], ["F", "4c", 0.1976, 0.1976, 0.4938], ["F", "4c", 0.2018, 0.2018, 0.8339]], "relaxed_in": "r²SCAN+U (U = 2.4 eV on Ni)", "starting_structure": "a calculated one from the Alexandria database"}, "values": {"is_altermagnet": false, "largest_spin_moment_within_a_sphere_μB": 1.76, "best_other_order_less_best_altermagnet_meV_per_magnetic_atom": -0.7}, "ground_state": {"method": "r²SCAN+U", "program": "dft", "energy_above_hull_meV_per_atom": 8, "magnetic_order": "antiferromagnetic"}, "notes_on_the_results": {"notes": ["It isn't an altermagnet, since a translation takes one spin's atoms to the other's, which makes the two spins' bands the same at every k-point. Of the orders that were searched, the best altermagnet lies 0.7 meV per Ni higher."]}}